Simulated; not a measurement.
{"material": "amorphous SiO₂/largely crystalline HfO₂ with an oxide layer of 75% Na and 25% Ta", "family": "dipole layers between amorphous silica and largely crystalline hafnia", "design": {"dopant": "Na", "codopant": "Ta", "share": 25}, "added_cations_1e14_per_cm2": {"Na": 5.44, "Ta": 1.81}, "method": "Learned potentials made this structure. NEP89 quenched the two films, and PET-MAD relaxed them, and then, with every mass set to 25 u, melted the middle of the stack at 5000 K, held it at 3200 K for 4.5 ps, cooled it to 1400 K in 9 ps and then to 100 K, and relaxed it. r²SCAN at 500 eV (PAW, Γ point, dipole correction) then relaxed it for up to 12 steps, towards 0.12 eV/Å. Atoms tagged 0 stayed where the potentials put them, and those tagged 2 moved as one body. The undoped stacks' and crystalline oxides' values were calculated beforehand in the DFT code, with the same PAW files. A threshold shift is the vacuum step of a blank, which is the same stack with a layer of HfO₂, less this stack's.", "check_against_measurements": "This method missed its check: for six elements, differences between mean shifts were 0.32 V off, where 0.25 was allowed and predicting no change gives 0.44. That supports a large change's direction, and not its size. The other quantities are unchecked. No measured shift was compared for Na.", "limits": "There is no silicon channel, gate metal or fixed charge, and the layer was put at the interface by hand. The potentials have no explicit long-range electrostatics. PET-MAD's energies favour large dipoles more than r²SCAN's do, so it probably exaggerates differences between layers. The slab's free faces can set its gap. The melt's height is fixed by an assumed volume for each oxide, which the added thickness mostly repeats.", "note": "This is one small glass. Its step scatters from glass to glass by 0.6 to 1.2 V, depending on the layer, so only the mean of many is a prediction. A state's shares are as the DFT code divides it among the atoms, and another division would give other shares.", "zero_of_the_shifts": "The blank only adds HfO₂ to HfO₂, which should shift nothing, yet its vacuum step lies 0.26 ± 0.05 V from that of the stack with no layer, for an unknown cause. So the zero of these shifts is unsure by about that much, and those from the blank were mostly more negative than the measured ones.", "threshold_shift_of_all_cells_V": {"mean": -1.334, "standard_error": 0.088, "cells": 127, "mean_from_the_stack_with_no_layer": -1.066}, "r2SCAN": {"vacuum_step_hafnia_less_silica_eV": -0.588, "slab_gap_eV": 4.09, "highest_filled_state_shares": {"Si": 0.05, "O": 0.94, "Hf": 0.0, "Na": 0.01, "Ta": 0.0}, "lowest_empty_state_shares": {"Si": 0.0, "O": 0.39, "Hf": 0.38, "Na": 0.0, "Ta": 0.23}, "threshold_shift_V": -1.717, "largest_force_left_eV_per_angstrom": 0.102, "dopants": {"Na": {"effective_coordination_number": 3.81, "oxygen_bond_angstrom": 2.384, "share_of_its_oxygens_on_Si": 0.78, "share_of_its_oxygens_on_Hf": 0.35}, "Ta": {"effective_coordination_number": 5.15, "oxygen_bond_angstrom": 1.978, "share_of_its_oxygens_on_Si": 0.18, "share_of_its_oxygens_on_Hf": 0.82}}, "Si_O_Si_bridges": 42, "oxygens_on_one_Si": 12, "O_O_bonds": 0}, "structure_from_the_learned_potentials": {"cell_angstrom": [10.5, 10.5, 29.0], "elements": "Si O Si Si Si O O Si O O Si O O O O O Si O Si O O O O Si O Si Si O O O O Si O O O Si Si Si O O O Si Si Si Si O Si O O O O O O Si O O Si O O O O O O O O O Si O O Si O O Hf Hf O O O O Hf O Hf O O O O O O O Hf O O O O Hf Hf O O O Hf Hf O O Hf Hf O O O Hf O O O O O O O Hf Hf O Hf O O O O O O O O Hf O Hf O Hf Hf O O Hf O Hf O Hf O Hf Hf O O O O Na O Na Na Ta Ta O Na O O Na Na O", "tags": "0001010000011000011101010110001101000011101101101010110000110100111010112122212111221112112122221221222122112211222122111122111212112112212211111111111111111111", "positions_angstrom": [[4.517, 4.554, 6.454], [3.075, 4.313, 7.147], [4.161, 9.939, 6.471], [3.446, 10.224, 11.9], [8.043, 7.101, 6.537], [3.237, 8.153, 16.093], [4.951, 3.144, 5.798], [3.866, 0.668, 8.952], [1.1, 3.578, 8.814], [8.564, 9.489, 8.903], [5.426, 1.963, 6.815], [6.32, 0.336, 9.653], [5.918, 5.961, 9.929], [9.339, 2.092, 8.542], [1.422, 2.11, 6.707], [8.844, 5.83, 5.94], [1.598, 0.598, 7.288], [3.832, 0.859, 13.05], [3.859, 3.334, 15.686], [4.264, 8.89, 11.991], [9.036, 8.365, 6.599], [1.952, 7.306, 11.232], [6.899, 2.22, 7.38], [5.718, 5.083, 13.981], [2.257, 0.732, 8.766], [1.24, 8.3, 12.204], [7.707, 10.308, 10.113], [7.51, 6.721, 8.034], [4.508, 1.939, 8.168], [8.569, 0.456, 6.646], [9.823, 3.406, 10.768], [8.459, 7.989, 12.142], [5.689, 4.797, 7.561], [8.809, 6.54, 18.234], [2.621, 10.382, 6.252], [6.006, 6.187, 8.333], [9.541, 4.578, 6.656], [8.461, 1.982, 7.161], [8.368, 1.192, 10.944], [3.854, 0.637, 10.569], [7.776, 9.156, 11.277], [9.264, 9.726, 7.435], [8.148, 3.159, 14.574], [2.017, 8.731, 15.221], [1.624, 3.633, 7.261], [1.697, 7.988, 13.803], [8.495, 2.731, 11.441], [5.227, 0.574, 6.0], [1.78, 9.901, 11.983], [0.638, 4.596, 6.397], [9.508, 3.624, 15.305], [5.017, 7.252, 7.612], [10.076, 8.24, 12.205], [3.972, 0.442, 14.617], [9.304, 4.631, 8.289], [4.519, 5.859, 5.463], [5.155, 7.275, 5.986], [0.322, 10.137, 7.48], [4.557, 4.022, 14.36], [4.216, 1.734, 15.595], [6.736, 7.377, 5.602], [7.205, 4.519, 14.329], [4.384, 8.617, 5.565], [4.37, 9.854, 8.111], [5.676, 5.261, 12.338], [7.304, 3.821, 10.988], [6.823, 5.413, 11.202], [8.979, 3.137, 6.139], [9.391, 8.898, 17.663], [10.008, 3.449, 9.174], [2.29, 3.667, 15.662], [8.008, 6.47, 11.554], [3.698, 2.9, 22.017], [2.139, 5.331, 19.669], [8.942, 1.489, 21.531], [3.7, 1.528, 23.491], [1.951, 4.018, 21.714], [3.883, 9.22, 19.89], [0.2, 2.904, 22.012], [7.349, 3.24, 19.94], [6.84, 7.29, 17.97], [0.088, 2.692, 20.004], [5.447, 1.49, 21.531], [3.696, 6.788, 23.462], [6.014, 1.869, 18.144], [10.241, 0.411, 19.24], [7.259, 8.203, 19.798], [1.953, 9.275, 21.703], [5.45, 3.794, 18.799], [4.868, 7.439, 17.934], [7.199, 4.348, 23.535], [9.198, 3.667, 18.081], [3.695, 4.346, 23.537], [0.202, 8.158, 21.983], [5.447, 5.496, 23.101], [8.947, 4.015, 21.72], [6.931, 9.184, 16.668], [3.705, 9.584, 23.521], [8.952, 0.234, 23.109], [0.511, 3.79, 16.722], [5.447, 4.016, 21.725], [0.201, 4.348, 23.53], [7.202, 8.155, 21.987], [5.226, 0.402, 19.62], [0.198, 6.788, 23.455], [5.444, 6.743, 21.509], [4.791, 10.197, 17.723], [8.718, 5.0, 19.476], [5.456, 9.273, 21.706], [1.951, 6.748, 21.505], [1.818, 3.691, 18.45], [4.605, 3.995, 16.973], [7.196, 1.53, 23.492], [0.203, 9.586, 23.521], [0.201, 1.529, 23.482], [8.777, 1.895, 19.136], [3.703, 8.156, 21.984], [7.196, 6.788, 23.463], [6.536, 0.677, 16.577], [0.165, 5.573, 19.578], [8.624, 2.687, 13.042], [7.221, 2.015, 15.222], [8.943, 6.744, 21.506], [7.205, 9.585, 23.526], [6.674, 5.365, 18.754], [3.954, 4.548, 19.822], [5.332, 10.089, 14.91], [1.95, 5.496, 23.094], [8.541, 0.859, 17.331], [7.196, 2.902, 22.018], [0.722, 1.731, 17.239], [8.885, 9.399, 19.535], [8.948, 5.496, 23.096], [10.069, 0.261, 15.148], [0.495, 5.77, 16.701], [5.454, 0.234, 23.11], [1.955, 1.492, 21.529], [6.383, 8.163, 14.965], [8.951, 9.273, 21.704], [1.954, 0.234, 23.107], [3.699, 1.766, 19.586], [1.643, 1.639, 19.124], [0.205, 7.276, 18.038], [2.286, 7.046, 18.563], [0.73, 8.631, 16.214], [7.169, 6.766, 16.08], [1.938, 10.087, 18.027], [3.685, 7.988, 9.894], [0.012, 8.236, 19.911], [3.558, 6.031, 16.531], [5.602, 2.035, 10.913], [10.381, 10.476, 16.861], [3.476, 8.805, 18.076], [2.518, 10.272, 14.932], [9.182, 6.246, 15.224], [5.202, 6.553, 14.44], [7.863, 8.046, 13.654], [3.657, 6.853, 12.702], [0.117, 0.777, 13.101], [7.358, 0.348, 19.716]]}, "structure_after_r2SCAN": {"cell_angstrom": [10.5, 10.5, 29.0], "elements": "Si O Si Si Si O O Si O O Si O O O O O Si O Si O O O O Si O Si Si O O O O Si O O O Si Si Si O O O Si Si Si Si O Si O O O O O O Si O O Si O O O O O O O O O Si O O Si O O Hf Hf O O O O Hf O Hf O O O O O O O Hf O O O O Hf Hf O O O Hf Hf O O Hf Hf O O O Hf O O O O O O O Hf Hf O Hf O O O O O O O O Hf O Hf O Hf Hf O O Hf O Hf O Hf O Hf Hf O O O O Na O Na Na Ta Ta O Na O O Na Na O", "tags": "0001010000011000011101010110001101000011101101101010110000110100111010112122212111221112112122221221222122112211222122111122111212112112212211111111111111111111", "positions_angstrom": [[4.517, 4.554, 6.454], [3.075, 4.313, 7.147], [4.161, 9.939, 6.471], [3.37, 10.102, 11.844], [8.043, 7.101, 6.537], [3.246, 8.025, 16.004], [4.951, 3.144, 5.798], [3.866, 0.668, 8.952], [1.1, 3.578, 8.814], [8.564, 9.489, 8.903], [5.426, 1.963, 6.815], [6.297, 0.316, 9.755], [5.901, 5.931, 9.916], [9.339, 2.092, 8.542], [1.422, 2.11, 6.707], [8.844, 5.83, 5.94], [1.598, 0.598, 7.288], [3.833, 0.713, 13.001], [3.81, 3.207, 15.607], [4.176, 8.757, 11.881], [9.036, 8.365, 6.599], [1.843, 7.187, 11.154], [6.899, 2.22, 7.38], [5.656, 4.942, 13.923], [2.257, 0.732, 8.766], [1.184, 8.18, 12.164], [7.702, 10.262, 10.125], [7.51, 6.721, 8.034], [4.508, 1.939, 8.168], [8.569, 0.456, 6.646], [9.823, 3.372, 10.765], [8.405, 7.889, 12.126], [5.689, 4.797, 7.561], [8.752, 6.395, 18.144], [2.621, 10.382, 6.252], [6.006, 6.187, 8.333], [9.541, 4.578, 6.656], [8.461, 1.982, 7.161], [8.446, 1.107, 10.915], [3.81, 0.56, 10.563], [7.766, 9.082, 11.262], [9.264, 9.726, 7.435], [8.071, 3.013, 14.519], [2.008, 8.594, 15.154], [1.624, 3.633, 7.261], [1.683, 7.856, 13.736], [8.476, 2.67, 11.374], [5.227, 0.574, 6.0], [1.712, 9.789, 11.935], [0.638, 4.596, 6.397], [9.434, 3.465, 15.244], [5.017, 7.252, 7.612], [10.02, 8.162, 12.216], [3.934, 0.31, 14.58], [9.304, 4.631, 8.289], [4.519, 5.859, 5.463], [5.155, 7.275, 5.986], [0.322, 10.137, 7.48], [4.52, 3.841, 14.26], [4.143, 1.603, 15.545], [6.736, 7.377, 5.602], [7.14, 4.386, 14.309], [4.384, 8.617, 5.565], [4.37, 9.854, 8.111], [5.654, 5.123, 12.284], [7.306, 3.753, 10.898], [6.799, 5.316, 11.159], [8.979, 3.137, 6.139], [9.354, 8.766, 17.574], [10.008, 3.449, 9.174], [2.244, 3.549, 15.578], [7.983, 6.377, 11.525], [3.658, 2.743, 21.922], [2.086, 5.218, 19.601], [8.901, 1.332, 21.437], [3.66, 1.371, 23.396], [1.911, 3.861, 21.62], [3.826, 9.12, 19.811], [0.159, 2.746, 21.918], [7.308, 3.09, 19.85], [6.771, 7.129, 17.922], [0.049, 2.551, 19.908], [5.407, 1.332, 21.436], [3.656, 6.63, 23.367], [5.977, 1.73, 18.057], [10.194, 0.275, 19.134], [7.228, 8.063, 19.716], [1.913, 9.118, 21.608], [5.383, 3.645, 18.726], [4.798, 7.301, 17.9], [7.159, 4.191, 23.441], [9.157, 3.536, 17.998], [3.655, 4.188, 23.442], [0.162, 8.001, 21.888], [5.407, 5.339, 23.006], [8.907, 3.858, 21.626], [6.871, 9.017, 16.626], [3.664, 9.427, 23.426], [8.912, 0.076, 23.014], [0.474, 3.651, 16.65], [5.406, 3.859, 21.63], [0.161, 4.191, 23.435], [7.161, 7.997, 21.892], [5.201, 0.281, 19.545], [0.158, 6.631, 23.36], [5.404, 6.586, 21.414], [4.744, 10.068, 17.644], [8.67, 4.866, 19.4], [5.416, 9.115, 21.611], [1.911, 6.59, 21.41], [1.776, 3.563, 18.362], [4.561, 3.868, 16.89], [7.156, 1.373, 23.398], [0.163, 9.428, 23.426], [0.161, 1.372, 23.387], [8.735, 1.768, 19.027], [3.663, 7.998, 21.89], [7.156, 6.631, 23.369], [6.512, 0.518, 16.528], [0.113, 5.425, 19.478], [8.518, 2.579, 12.976], [7.142, 1.847, 15.118], [8.903, 6.587, 21.411], [7.165, 9.428, 23.432], [6.618, 5.212, 18.689], [3.907, 4.479, 19.717], [5.294, 9.96, 14.85], [1.91, 5.339, 22.999], [8.502, 0.717, 17.243], [7.156, 2.745, 21.923], [0.669, 1.607, 17.161], [8.856, 9.265, 19.452], [8.908, 5.339, 23.001], [10.051, 0.118, 15.073], [0.429, 5.628, 16.601], [5.414, 0.077, 23.015], [1.914, 1.334, 21.435], [6.289, 8.009, 14.934], [8.911, 9.116, 21.609], [1.914, 0.077, 23.012], [3.699, 1.715, 19.525], [1.613, 1.532, 19.032], [0.146, 7.132, 17.937], [2.223, 6.921, 18.467], [0.737, 8.492, 16.161], [7.042, 6.59, 16.029], [1.912, 10.003, 17.936], [3.529, 7.909, 9.79], [-0.03, 8.09, 19.814], [3.468, 5.894, 16.5], [5.558, 1.597, 11.564], [10.374, 10.329, 16.785], [3.433, 8.679, 18.009], [2.484, 10.137, 14.861], [8.987, 5.87, 15.276], [5.109, 6.402, 14.369], [7.752, 7.94, 13.61], [3.592, 6.689, 12.58], [-0.211, 0.479, 12.903], [7.304, 0.21, 19.617]]}, "run_times": ["melt and quench of 2 cells with the learned potential PET-MAD, 64 runs (160 atoms): 1,994 to 6,026 s each on 4 vCPUs (AMD EPYC, Intel Xeon).", "r²SCAN relaxation, 127 runs (160 atoms): 106 to 1,113 s each on 16 vCPUs (AMD EPYC, Intel Xeon).", "HSE06 single point, 4 runs (160 atoms): 590 to 739 s each on 16 vCPUs (AMD EPYC, Intel Xeon)."]}